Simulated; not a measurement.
{"subject": "Diffusion of Ta along the Σ13 (510)[001] symmetric tilt boundary of Cu (fcc)", "series": ["Solutes and the host's own atoms diffusing along the Σ13 (510)[001] symmetric tilt boundary of Cu (fcc), in which the moving element changes", "Diffusion of Ta along grain boundaries of Cu (fcc), in which the boundary changes", "Diffusion of Ta along the Σ13 (510)[001] symmetric tilt boundary of metals, in which the host changes"], "method": "Plane-wave PAW r²SCAN, at a cutoff of 450 eV, with no spin–orbit coupling, zero-point energy, tunnelling or entropy. The periodic cell has 204 sites and one defect, 9.1 Å from its images. Its size is fixed, as are the atoms at its second boundary, 12.1 Å away. The perfect crystal's cell has 108 sites, and meshes that are about as dense. A learned potential proposed the defect's forms and the hops between them, some of several atoms at once, within about 4.5 Å of the boundary. An optimiser of ours then relaxed on r²SCAN's forces the forms that might be lowest, and the forms and saddles of the lowest routes, aiming at 0.03 eV/Å, on 4 k-points and with a Gaussian smearing of 0.25 eV. It passed by those of the host's hops that the potential, corrected by the case's DFT results, put about 0.3 eV or more under their route's top. Hops in which atoms pass from site to site in a ring round the cell were left out. Each relaxed hop was traced from end to end, in steps that move no atom by more than about 1 Å, so a short one may have no points but its ends and its top. No frequencies were calculated. Each energy is a single point on 25 k-points, with a search for lower electronic states, extrapolated from a smearing of 0.15 eV. There the program solves a few k-points and interpolates to the rest, and the search's trials take a coarser mesh. The other methods are such single points on r²SCAN's deciding structures, on 25 k-points, scaled to their own volume of Cu: PBEsol (360 eV, lengths × 0.9964) and RPBE (360 eV, lengths × 1.0269). Lengths, charges and moments are r²SCAN's. A route is a chain of hops that carries Ta on without end, at least partly along the named direction, and its migration barrier is its highest point over that defect's lowest form. A guest and its vacancy or extra atom travel together, within about half the cell's width, so routes on which they part are left out. Each activation energy counts from the lowest state in its own cell, so where the boundary binds the mover it can have a higher one than the crystal and still carry more. An activation energy adds the cost of forming that defect from the lowest state of Ta in the same cell, with the host's atoms taken from or given to the perfect crystal.", "known_errors": "In random cases without a gap, a second search, twice as hard and on another potential, changed the easiest direction's value by 0.03 eV on average (2% of the mean value), and by over 0.1 eV in 4 of 32, and the other direction's by 0.02 eV on average (1% of the mean value), and by over 0.1 eV in 3 of 32. In tests, mostly of metals' grain boundaries, a new search in a cell of about twice the area changed the easiest direction's value by 0.15 eV on average (8% of the mean value), and by over 0.1 eV in 7 of 12, and the other direction's by 0.13 eV on average (6% of the mean value), and by over 0.1 eV in 3 of 11. One ordered boundary or interface at 0 K isn't a real one, which is more disordered and has many routes.", "lab_check": "This sort missed its lab check, of activation energies in metals. Differences between guests in one metal were off by 0.41 eV, or 148% of their measured size. Differences between metals' self-diffusion were off by 0.50 eV, or 54% of their measured size. Most guests' measurements are of the triple product, which includes segregation, and were compared with the route's top over the guest in the perfect crystal. The median of three of our higher-energy boundaries stood for a polycrystal. Each was taken in its easiest direction, though a real polycrystal needs the harder ones too.", "clean_boundary": {"method": "r²SCAN", "crystal": "fcc", "sigma": 13, "disorientation_deg": 22.62, "energy_J_m2": 0.942, "excess_volume_A": 0.22, "work_of_separation_J_m2": 2.78, "roomiest_hole_radius_A": 2.04, "roomiest_hole_radius_in_the_bulk_A": 1.79, "repeat_in_coincidence_cells": 1, "found_by": "A search of 1,031 trials on interatomic potentials, ranked by the learned PET-MAD, varied the grains' slide, the boundary's number of atoms and its repeat, at the crystal's composition. r²SCAN relaxed the lowest candidates, and this is the lowest of those that ended soundly, or the simplest that ties with it. Another form lies within 3% of its energy."}, "doubts": ["Some of these results are doubtful; see the notes after them."], "in_the_perfect_crystal": [{"defect": "Ta on a site", "searched": {"PET-MAD": {"starts": 5, "forms": 1}, "r²SCAN": {"forms": 1}}, "forms": [{"form": "A", "Ta": {"neighbours_A": {"Cu": [2.59, 2.59, 2.59, 2.59, 2.59, 2.59, 2.59, 2.59, 2.59, 2.59, 2.59, 2.59]}, "next_atom_beyond_those_A": 3.57, "Voronoi_volume_A3": 12.3, "from_the_nearest_Cu_site_A": 0.0, "Bader_charge_e": 1.18, "moment_muB": 0.0}, "over_the_lowest_form_eV": {"r²SCAN": 0.0}}], "lowest_form_over_the_lowest_state_of_Ta_here_eV": {"r²SCAN": 0.0, "PBEsol": 0.0, "RPBE": 0.0}}, {"defect": "Ta in place of Cu, with one Cu vacancy", "searched": {"PET-MAD": {"starts": 20, "forms": 6, "paths": 8}, "r²SCAN": {"forms": 6, "paths": 2}}, "forms": [{"form": "A", "Ta": {"neighbours_A": {"Cu": [2.59, 2.59, 2.59, 2.59, 2.59, 2.59, 2.59, 2.59, 2.6, 2.6, 2.6, 2.6]}, "next_atom_beyond_those_A": 3.57, "Voronoi_volume_A3": 12.3, "from_the_nearest_Cu_site_A": 0.01, "Bader_charge_e": 1.18, "moment_muB": 0.0}, "emptiest_Cu_site_before_it_was_emptied": {"neighbours_A": {"Cu": [2.53, 2.53, 2.53, 2.53, 2.53, 2.53, 2.53, 2.53, 2.53, 2.53, 2.53, 2.53]}, "next_atom_beyond_those_A": 3.58, "Voronoi_volume_A3": 11.4}, "nearest_atom_to_that_site_now_A": 2.48, "Ta_to_that_A": 6.68, "over_the_lowest_form_eV": {"r²SCAN": 0.0}}, {"form": "B", "Ta": {"neighbours_A": {"Cu": [2.55, 2.55, 2.55, 2.55, 2.58, 2.58, 2.64, 2.64, 2.64, 2.64, 2.67]}, "next_atom_beyond_those_A": 3.39, "Voronoi_volume_A3": 13.5, "from_the_nearest_Cu_site_A": 0.16, "Bader_charge_e": 1.19, "moment_muB": 0.0}, "emptiest_Cu_site_before_it_was_emptied": {"neighbours_A": {"Cu": [2.53, 2.53, 2.53, 2.53, 2.53, 2.53, 2.53, 2.53, 2.53, 2.53, 2.53, 2.53]}, "next_atom_beyond_those_A": 3.58, "Voronoi_volume_A3": 11.4}, "nearest_atom_to_that_site_now_A": 2.36, "Ta_to_that_A": 2.36, "over_the_lowest_form_eV": {"r²SCAN": 0.01}}, {"form": "C", "Ta": {"neighbours_A": {"Cu": [2.58, 2.58, 2.58, 2.58, 2.59, 2.59, 2.6, 2.6, 2.6, 2.6, 2.61, 2.62]}, "next_atom_beyond_those_A": 3.55, "Voronoi_volume_A3": 12.3, "from_the_nearest_Cu_site_A": 0.03, "Bader_charge_e": 1.18, "moment_muB": 0.0}, "emptiest_Cu_site_before_it_was_emptied": {"neighbours_A": {"Cu": [2.53, 2.53, 2.53, 2.53, 2.53, 2.53, 2.53, 2.53, 2.53, 2.53, 2.53, 2.53]}, "next_atom_beyond_those_A": 3.58, "Voronoi_volume_A3": 11.4}, "nearest_atom_to_that_site_now_A": 2.41, "Ta_to_that_A": 5.03, "over_the_lowest_form_eV": {"r²SCAN": 0.02}}, {"form": "D", "Ta": {"neighbours_A": {"Cu": [2.58, 2.58, 2.58, 2.59, 2.59, 2.59, 2.59, 2.59, 2.59, 2.59, 2.59, 2.59]}, "next_atom_beyond_those_A": 3.57, "Voronoi_volume_A3": 12.2, "from_the_nearest_Cu_site_A": 0.0, "Bader_charge_e": 1.17, "moment_muB": 0.0}, "emptiest_Cu_site_before_it_was_emptied": {"neighbours_A": {"Cu": [2.53, 2.53, 2.53, 2.53, 2.53, 2.53, 2.53, 2.53, 2.53, 2.53, 2.53, 2.53]}, "next_atom_beyond_those_A": 3.58, "Voronoi_volume_A3": 11.4}, "nearest_atom_to_that_site_now_A": 2.48, "Ta_to_that_A": 3.58, "over_the_lowest_form_eV": {"r²SCAN": 0.06}}], "lowest_form_over_the_lowest_state_of_Ta_here_eV": {"r²SCAN": 1.12, "PBEsol": 1.22, "RPBE": 0.97}, "main_hops": [{"hop": 1, "between_forms": ["B", "B"], "atoms_that_move_A": [["Ta", 2.2]], "Ta_at_the_top": {"neighbours_A": {"Cu": [2.45, 2.45, 2.45, 2.45, 2.75, 2.75, 2.75, 2.75]}, "next_atom_beyond_those_A": 3.27, "Voronoi_volume_A3": 15.1, "Bader_charge_e": 1.21, "moment_muB": 0.0}, "top_over_its_two_ends_eV": {"r²SCAN": [0.76, 0.76]}, "top_over_the_lowest_form_eV": {"r²SCAN": 0.77}}], "lowest_route_in_any_direction": {"hops_in_a_repeat": 5, "repeat_A": 2.53, "highest_hop": 1, "migration_barrier_eV": {"r²SCAN": 0.77, "PBEsol": 0.75, "RPBE": 0.79}}}, {"defect": "Ta as an interstitial, or on a site beside an interstitial Cu atom", "not_calculated": "The learned potential put this defect's forms, and any routes that it found, over 1 eV above another's."}], "at_the_boundary": [{"defect": "Ta on a site", "searched": {"PET-MAD": {"starts": 31, "forms": 15}, "r²SCAN": {"forms": 1}}, "forms": [{"form": "A", "Ta": {"height_A": 0.0, "neighbours_A": {"Cu": [2.66, 2.66, 2.7, 2.7, 2.7, 2.71, 2.85, 2.85, 2.9, 2.9, 2.9, 2.9, 2.94, 2.94]}, "next_atom_beyond_those_A": 3.56, "Voronoi_volume_A3": 15.1, "from_the_nearest_Cu_site_A": 0.03, "Bader_charge_e": 1.26, "moment_muB": 0.0}, "over_the_lowest_form_eV": {"r²SCAN": 0.0}}], "lowest_form_over_the_lowest_state_of_Ta_here_eV": {"r²SCAN": 0.0, "PBEsol": 0.0, "RPBE": 0.0}}, {"defect": "Ta in place of Cu, with one Cu vacancy", "searched": {"PET-MAD": {"starts": 292, "forms": 264, "paths": 294}, "r²SCAN": {"forms": 31, "paths": 19, "further_tops_looked_at": 2}}, "forms": [{"form": "A", "Ta": {"height_A": 0.0, "neighbours_A": {"Cu": [2.65, 2.66, 2.71, 2.71, 2.71, 2.71, 2.85, 2.85, 2.9, 2.9, 2.9, 2.91, 2.91, 2.91]}, "next_atom_beyond_those_A": 3.58, "Voronoi_volume_A3": 15.1, "from_the_nearest_Cu_site_A": 0.04, "Bader_charge_e": 1.27, "moment_muB": 0.0}, "emptiest_Cu_site_before_it_was_emptied": {"height_A": 0.0, "neighbours_A": {"Cu": [2.37, 2.37, 2.37, 2.37, 2.38, 2.38, 2.41, 2.41, 2.51, 2.51]}, "next_atom_beyond_those_A": 3.21, "Voronoi_volume_A3": 10.6}, "nearest_atom_to_that_site_now_A": 2.14, "Ta_to_that_A": 6.48, "over_the_lowest_form_eV": {"r²SCAN": 0.0}}, {"form": "B", "Ta": {"height_A": 0.0, "neighbours_A": {"Cu": [2.66, 2.67, 2.69, 2.69, 2.7, 2.7, 2.85, 2.86, 2.88, 2.88, 2.89, 2.89, 2.93, 2.93]}, "next_atom_beyond_those_A": 3.53, "Voronoi_volume_A3": 15.0, "from_the_nearest_Cu_site_A": 0.05, "Bader_charge_e": 1.27, "moment_muB": 0.0}, "emptiest_Cu_site_before_it_was_emptied": {"height_A": 0.0, "neighbours_A": {"Cu": [2.37, 2.37, 2.37, 2.37, 2.38, 2.38, 2.41, 2.41, 2.51, 2.51]}, "next_atom_beyond_those_A": 3.21, "Voronoi_volume_A3": 10.6}, "nearest_atom_to_that_site_now_A": 2.17, "Ta_to_that_A": 4.05, "over_the_lowest_form_eV": {"r²SCAN": 0.05}}, {"form": "C", "Ta": {"height_A": 3.33, "neighbours_A": {"Cu": [2.56, 2.57, 2.57, 2.58, 2.59, 2.62, 2.62, 2.63, 2.64, 2.64, 2.67, 2.69]}, "next_atom_beyond_those_A": 3.37, "Voronoi_volume_A3": 12.7, "from_the_nearest_Cu_site_A": 0.16, "Bader_charge_e": 1.19, "moment_muB": 0.0}, "emptiest_Cu_site_before_it_was_emptied": {"height_A": 0.0, "neighbours_A": {"Cu": [2.37, 2.37, 2.37, 2.37, 2.38, 2.38, 2.41, 2.41, 2.51, 2.51]}, "next_atom_beyond_those_A": 3.21, "Voronoi_volume_A3": 10.6}, "nearest_atom_to_that_site_now_A": 1.99, "Ta_to_that_A": 3.95, "over_the_lowest_form_eV": {"r²SCAN": 0.83}}, {"form": "D", "Ta": {"height_A": 1.86, "neighbours_A": {"Cu": [2.54, 2.58, 2.61, 2.61, 2.62, 2.64, 2.68, 2.75, 2.76, 2.76, 2.85, 2.88, 3.05, 3.12]}, "next_atom_beyond_those_A": 3.81, "Voronoi_volume_A3": 13.6, "from_the_nearest_Cu_site_A": 0.37, "Bader_charge_e": 1.2, "moment_muB": 0.0}, "emptiest_Cu_site_before_it_was_emptied": {"height_A": 1.16, "neighbours_A": {"Cu": [2.31, 2.36, 2.41, 2.42, 2.42, 2.5, 2.56, 2.56, 2.65, 2.65]}, "next_atom_beyond_those_A": 3.36, "Voronoi_volume_A3": 11.9}, "nearest_atom_to_that_site_now_A": 1.37, "Ta_to_that_A": 3.8, "host_atoms_well_off_their_sites": 1, "over_the_lowest_form_eV": {"r²SCAN": 0.93}}, {"form": "E", "Ta": {"height_A": 2.09, "neighbours_A": {"Cu": [2.53, 2.57, 2.57, 2.59, 2.59, 2.62, 2.77, 2.83, 2.84, 2.89, 2.91, 2.91, 2.99]}, "next_atom_beyond_those_A": 3.81, "Voronoi_volume_A3": 14.4, "from_the_nearest_Cu_site_A": 0.46, "Bader_charge_e": 1.2, "moment_muB": 0.0}, "emptiest_Cu_site_before_it_was_emptied": {"height_A": 1.9, "neighbours_A": {"Cu": [2.42, 2.42, 2.46, 2.49, 2.49, 2.55, 2.62, 2.62, 2.64, 2.64, 2.65, 2.84]}, "next_atom_beyond_those_A": 3.42, "Voronoi_volume_A3": 11.9}, "nearest_atom_to_that_site_now_A": 1.98, "Ta_to_that_A": 1.98, "over_the_lowest_form_eV": {"r²SCAN": 1.28}}, {"form": "F", "Ta": {"height_A": 1.83, "neighbours_A": {"Cu": [2.51, 2.51, 2.55, 2.58, 2.58, 2.59, 2.67, 2.67, 2.7, 2.71, 2.71, 2.78]}, "next_atom_beyond_those_A": 3.5, "Voronoi_volume_A3": 12.8, "from_the_nearest_Cu_site_A": 0.09, "Bader_charge_e": 1.15, "moment_muB": 0.0}, "emptiest_Cu_site_before_it_was_emptied": {"height_A": 2.75, "neighbours_A": {"Cu": [2.42, 2.42, 2.45, 2.49, 2.49, 2.49, 2.54, 2.54, 2.56, 2.62, 2.62]}, "next_atom_beyond_those_A": 3.0, "Voronoi_volume_A3": 11.6}, "nearest_atom_to_that_site_now_A": 1.94, "Ta_to_that_A": 3.38, "over_the_lowest_form_eV": {"r²SCAN": 1.4}}, {"form": "G", "Ta": {"height_A": 1.75, "neighbours_A": {"Cu": [2.51, 2.52, 2.57, 2.57, 2.58, 2.58, 2.59, 2.59, 2.67, 2.68, 2.7, 2.7]}, "next_atom_beyond_those_A": 3.23, "Voronoi_volume_A3": 12.5, "from_the_nearest_Cu_site_A": 0.06, "Bader_charge_e": 1.18, "moment_muB": 0.0}, "emptiest_Cu_site_before_it_was_emptied": {"height_A": 1.77, "neighbours_A": {"Cu": [2.38, 2.44, 2.49, 2.49, 2.51, 2.51, 2.52, 2.52, 2.61, 2.63, 2.63, 2.67]}, "next_atom_beyond_those_A": 3.35, "Voronoi_volume_A3": 11.4}, "nearest_atom_to_that_site_now_A": 2.16, "Ta_to_that_A": 3.6, "over_the_lowest_form_eV": {"r²SCAN": 1.67}}, {"form": "H", "Ta": {"height_A": 1.9, "neighbours_A": {"Cu": [2.48, 2.54, 2.57, 2.57, 2.59, 2.62, 2.64, 2.64, 2.68, 2.75, 2.76]}, "next_atom_beyond_those_A": 3.3, "Voronoi_volume_A3": 13.9, "from_the_nearest_Cu_site_A": 0.21, "Bader_charge_e": 1.22, "moment_muB": 0.0}, "emptiest_Cu_site_before_it_was_emptied": {"height_A": 3.49, "neighbours_A": {"Cu": [2.49, 2.5, 2.51, 2.51, 2.51, 2.51, 2.52, 2.52, 2.57, 2.57, 2.57, 2.65]}, "next_atom_beyond_those_A": 3.45, "Voronoi_volume_A3": 11.5}, "nearest_atom_to_that_site_now_A": 2.3, "Ta_to_that_A": 2.3, "over_the_lowest_form_eV": {"r²SCAN": 1.78}}], "lowest_form_over_the_lowest_state_of_Ta_here_eV": {"r²SCAN": 0.28, "PBEsol": 0.29, "RPBE": 0.22}, "main_hops": [{"hop": 1, "between_forms": ["D", "E"], "atoms_that_move_A": [["Ta", 1.62], ["Cu", 1.41]], "Ta_at_the_top": {"height_A": 1.91, "neighbours_A": {"Cu": [2.51, 2.57, 2.6, 2.64, 2.67, 2.67, 2.68, 2.69, 2.82]}, "next_atom_beyond_those_A": 3.28, "Voronoi_volume_A3": 15.4, "Bader_charge_e": 1.21, "moment_muB": 0.0}, "top_over_its_two_ends_eV": {"r²SCAN": [0.43, 0.07]}, "top_over_the_lowest_form_eV": {"r²SCAN": 1.35}}, {"hop": 2, "between_forms": ["one that isn't listed", "one that isn't listed"], "atoms_that_move_A": [["Cu", 1.64]], "Cu_at_the_top": {"height_A": 1.2, "neighbours_A": {"Cu": [2.35, 2.37, 2.39, 2.59, 2.59, 2.68, 2.7, 2.79, 2.88]}, "next_atom_beyond_those_A": 3.17, "Voronoi_volume_A3": 14.4, "Bader_charge_e": 0.04, "moment_muB": -0.0}, "top": "Its higher end, as no barrier was found between the two.", "top_over_the_lowest_form_eV": {"r²SCAN": 1.4}}, {"hop": 3, "between_forms": ["E", "one that isn't listed"], "atoms_that_move_A": [["Cu", 1.61]], "Cu_at_the_top": {"height_A": 1.9, "neighbours_A": {"Cu": [2.38, 2.47, 2.47, 2.58, 2.61, 2.62, 2.66, 2.8, 2.98], "Ta": [2.59]}, "next_atom_beyond_those_A": 3.38, "Voronoi_volume_A3": 14.0, "Bader_charge_e": -0.09, "moment_muB": 0.0}, "top_over_the_lowest_form_eV": {"r²SCAN": 1.42}}, {"hop": 4, "between_forms": ["one that isn't listed", "one that isn't listed"], "atoms_that_move_A": [["Cu", 2.26]], "Cu_at_the_top": {"height_A": 0.57, "neighbours_A": {"Cu": [2.26, 2.27, 2.27, 2.48, 2.49, 2.54, 2.55]}, "next_atom_beyond_those_A": 3.03, "Voronoi_volume_A3": 13.2, "Bader_charge_e": 0.02, "moment_muB": 0.0}, "top_over_the_lowest_form_eV": {"r²SCAN": 1.43}}, {"hop": 5, "between_forms": ["D", "F"], "atoms_that_move_A": [["Cu", 1.87], ["Cu", 1.15]], "Cu_at_the_top": {"height_A": 1.72, "neighbours_A": {"Cu": [2.3, 2.39, 2.46, 2.5, 2.55, 2.71, 2.82, 2.86, 2.92]}, "next_atom_beyond_those_A": 3.14, "Voronoi_volume_A3": 14.5, "Bader_charge_e": 0.05, "moment_muB": 0.0}, "top_over_its_two_ends_eV": {"r²SCAN": [0.54, 0.07]}, "top_over_the_lowest_form_eV": {"r²SCAN": 1.46}}, {"hop": 6, "between_forms": ["H", "C"], "atoms_that_move_A": [["Cu", 2.25], ["Ta", 2.19]], "Ta_at_the_top": {"height_A": 2.38, "neighbours_A": {"Cu": [2.45, 2.51, 2.55, 2.58, 2.63, 2.69, 2.74, 2.76, 2.87]}, "next_atom_beyond_those_A": 3.11, "Voronoi_volume_A3": 15.2, "Bader_charge_e": 1.23, "moment_muB": 0.0}, "top_over_its_two_ends_eV": {"r²SCAN": [0.35, 1.3]}, "top_over_the_lowest_form_eV": {"r²SCAN": 2.12}}, {"hop": 7, "between_forms": ["G", "H"], "atoms_that_move_A": [["Cu", 2.36]], "Cu_at_the_top": {"height_A": 2.64, "neighbours_A": {"Cu": [2.33, 2.36, 2.42, 2.46, 2.7, 2.74, 2.84, 2.86], "Ta": [2.62]}, "next_atom_beyond_those_A": 3.24, "Voronoi_volume_A3": 14.4, "Bader_charge_e": -0.03, "moment_muB": 0.0}, "top_over_its_two_ends_eV": {"r²SCAN": [0.52, 0.42]}, "top_over_the_lowest_form_eV": {"r²SCAN": 2.2}}], "lowest_route_along_[001]": {"hops_in_a_repeat": 12, "repeat_A": {"[001]": 3.57, "[1-50]": 0.0}, "highest_hop": 5, "migration_barrier_eV": {"r²SCAN": 1.46, "PBEsol": 1.51, "RPBE": 1.15}}, "lowest_route_along_[1-50]": {"hops_in_a_repeat": 26, "repeat_A": {"[001]": 0.0, "[1-50]": 9.12}, "highest_hop": 7, "migration_barrier_eV": {"r²SCAN": 2.2, "PBEsol": 2.26, "RPBE": 1.76}}}, {"defect": "Ta as an interstitial, or on a site beside an interstitial Cu atom", "searched": {"PET-MAD": {"starts": 175, "forms": 155, "paths": 795}, "r²SCAN": {"forms": 20, "paths": 9, "further_tops_looked_at": 5}}, "forms": [{"form": "A", "Ta": {"height_A": 0.0, "neighbours_A": {"Cu": [2.63, 2.66, 2.66, 2.68, 2.7, 2.71, 2.86, 2.87, 2.87, 2.87, 2.92, 2.93, 2.99, 2.99]}, "next_atom_beyond_those_A": 3.36, "Voronoi_volume_A3": 15.0, "from_the_nearest_Cu_site_A": 0.08, "Bader_charge_e": 1.26, "moment_muB": 0.0}, "Cu_atom_farthest_off_a_site": {"height_A": 0.02, "neighbours_A": {"Cu": [2.31, 2.34, 2.35, 2.35, 2.35, 2.35, 2.37, 2.47, 2.6, 2.68, 2.74]}, "next_atom_beyond_those_A": 3.62, "Voronoi_volume_A3": 10.4, "from_the_nearest_Cu_site_A": 1.84}, "Ta_to_that_A": 4.18, "host_atoms_well_off_their_sites": 1, "over_the_lowest_form_eV": {"r²SCAN": 0.0}}, {"form": "B", "Ta": {"height_A": 0.0, "neighbours_A": {"Cu": [2.4, 2.55, 2.55, 2.71, 2.71, 2.87, 2.87, 2.87, 2.87, 2.97, 2.97, 2.97, 2.98, 3.01, 3.02]}, "next_atom_beyond_those_A": 3.3, "Voronoi_volume_A3": 14.5, "from_the_nearest_Cu_site_A": 0.33, "Bader_charge_e": 1.26, "moment_muB": 0.0}, "Cu_atom_farthest_off_a_site": {"height_A": 0.0, "neighbours_A": {"Cu": [2.28, 2.28, 2.38, 2.38, 2.38, 2.38, 2.41, 2.41, 2.74, 2.74], "Ta": [2.4]}, "next_atom_beyond_those_A": 3.42, "Voronoi_volume_A3": 10.2, "from_the_nearest_Cu_site_A": 2.0}, "Ta_to_that_A": 2.4, "host_atoms_well_off_their_sites": 1, "over_the_lowest_form_eV": {"r²SCAN": 0.28}}, {"form": "C", "Ta": {"height_A": 0.02, "neighbours_A": {"Cu": [2.59, 2.62, 2.64, 2.66, 2.66, 2.67, 2.68, 2.69, 2.73, 2.73, 2.74, 2.74]}, "next_atom_beyond_those_A": 3.33, "Voronoi_volume_A3": 13.8, "from_the_nearest_Cu_site_A": 0.11, "Bader_charge_e": 1.17, "moment_muB": 0.0}, "Cu_atom_farthest_off_a_site": {"height_A": 0.04, "neighbours_A": {"Cu": [2.29, 2.33, 2.34, 2.36, 2.37, 2.38, 2.4, 2.48, 2.55, 2.65, 2.78]}, "next_atom_beyond_those_A": 3.61, "Voronoi_volume_A3": 10.5, "from_the_nearest_Cu_site_A": 1.86}, "Ta_to_that_A": 4.06, "host_atoms_well_off_their_sites": 1, "over_the_lowest_form_eV": {"r²SCAN": 0.48}}, {"form": "D", "Ta": {"height_A": 1.74, "neighbours_A": {"Cu": [2.5, 2.54, 2.55, 2.57, 2.58, 2.59, 2.59, 2.62, 2.67, 2.68, 2.68, 2.73]}, "next_atom_beyond_those_A": 3.29, "Voronoi_volume_A3": 12.5, "from_the_nearest_Cu_site_A": 0.04, "Bader_charge_e": 1.18, "moment_muB": 0.0}, "Cu_atom_farthest_off_a_site": {"height_A": 1.12, "neighbours_A": {"Cu": [2.19, 2.34, 2.34, 2.35, 2.35, 2.44, 2.46, 2.57, 2.64]}, "next_atom_beyond_those_A": 3.13, "Voronoi_volume_A3": 11.2, "from_the_nearest_Cu_site_A": 1.13}, "Ta_to_that_A": 4.97, "host_atoms_well_off_their_sites": 2, "over_the_lowest_form_eV": {"r²SCAN": 1.26}}, {"form": "E", "Ta": {"height_A": 1.64, "neighbours_A": {"Cu": [2.47, 2.47, 2.51, 2.54, 2.56, 2.6, 2.61, 2.61, 2.64, 2.74, 2.9, 3.08]}, "next_atom_beyond_those_A": 3.32, "Voronoi_volume_A3": 13.3, "from_the_nearest_Cu_site_A": 0.3, "Bader_charge_e": 1.22, "moment_muB": 0.0}, "Cu_atom_farthest_off_a_site": {"height_A": 0.15, "neighbours_A": {"Cu": [2.35, 2.36, 2.36, 2.37, 2.38, 2.39, 2.44, 2.56, 2.57, 2.68], "Ta": [2.54]}, "next_atom_beyond_those_A": 3.1, "Voronoi_volume_A3": 10.6, "from_the_nearest_Cu_site_A": 1.82}, "Ta_to_that_A": 2.54, "host_atoms_well_off_their_sites": 3, "over_the_lowest_form_eV": {"r²SCAN": 2.57}}], "lowest_form_over_the_lowest_state_of_Ta_here_eV": {"r²SCAN": 0.29, "PBEsol": 0.29, "RPBE": 0.26}, "main_hops": [{"hop": 1, "between_forms": ["C", "B"], "atoms_that_move_A": [["Cu", 2.52], ["Ta", 2.24], ["Cu", 2.1], ["Cu", 1.94]], "Ta_at_the_top": {"height_A": 0.01, "neighbours_A": {"Cu": [2.55, 2.58, 2.58, 2.58, 2.62, 2.63, 2.73, 2.79, 2.89, 2.92]}, "next_atom_beyond_those_A": 3.4, "Voronoi_volume_A3": 15.3, "Bader_charge_e": 1.22, "moment_muB": 0.0}, "top_over_its_two_ends_eV": {"r²SCAN": [0.85, 1.05]}, "top_over_the_lowest_form_eV": {"r²SCAN": 1.33}}, {"hop": 2, "between_forms": ["E", "D"], "atoms_that_move_A": [["Ta", 2.37], ["Cu", 2.25]], "Ta_at_the_top": {"height_A": 1.34, "neighbours_A": {"Cu": [2.46, 2.52, 2.53, 2.54, 2.69, 2.71, 2.73, 2.8, 2.84, 2.89, 3.06]}, "next_atom_beyond_those_A": 3.14, "Voronoi_volume_A3": 14.8, "Bader_charge_e": 1.28, "moment_muB": 0.0}, "top_over_its_two_ends_eV": {"r²SCAN": [0.3, 1.61]}, "top_over_the_lowest_form_eV": {"r²SCAN": 2.87}}], "lowest_route_along_[001]": {"hops_in_a_repeat": 3, "repeat_A": {"[001]": 3.58, "[1-50]": 0.0}, "highest_hop": 1, "migration_barrier_eV": {"r²SCAN": 1.33, "PBEsol": 1.36, "RPBE": 1.14}}, "lowest_route_along_[1-50]": {"hops_in_a_repeat": 14, "repeat_A": {"[001]": 0.0, "[1-50]": 9.12}, "highest_hop": 2, "migration_barrier_eV": {"r²SCAN": 2.87, "PBEsol": 2.96, "RPBE": 2.41}}}], "result": {"in the perfect crystal": {"carried_in_r²SCAN_by": "Ta in place of Cu, with one Cu vacancy", "activation_energy_eV": {"r²SCAN": 1.89, "PBEsol": 1.97, "RPBE": 1.76}}, "along [001]": {"carried_in_r²SCAN_by": "Ta as an interstitial, or on a site beside an interstitial Cu atom", "activation_energy_eV": {"r²SCAN": 1.62, "PBEsol": 1.65, "RPBE": 1.37}}, "along [1-50]": {"carried_in_r²SCAN_by": "Ta in place of Cu, with one Cu vacancy", "activation_energy_eV": {"r²SCAN": 2.47, "PBEsol": 2.55, "RPBE": 1.98}}, "segregation_energy_eV_negative_if_bound": {"r²SCAN": -1.1, "PBEsol": -1.09, "RPBE": -0.78}, "easiest_top_over_the_lowest_state_in_the_perfect_crystal_eV": {"r²SCAN": 0.52, "PBEsol": 0.56, "RPBE": 0.59}, "easiest_direction_less_the_perfect_crystal_eV": {"r²SCAN": -0.27, "PBEsol": -0.32, "RPBE": -0.39}, "agreement": "The methods agree on the sign. In r²SCAN, PBEsol and RPBE the activation energy is lower along the boundary. They span 0.12 eV, or 31% of the largest.", "with_the_segregation_energy_counted": {"about": "That difference plus the segregation energy is the change in the activation energy of the flux of Ta, while it's dilute and in equilibrium with the perfect crystal. A strongly bound one soon fills its sites, and then gains less.", "easiest_direction_less_the_perfect_crystal_eV": {"r²SCAN": -1.36, "PBEsol": -1.41, "RPBE": -1.17}, "agreement": "The methods agree on the sign. In r²SCAN, PBEsol and RPBE that flux has a lower activation energy along the boundary. They span 0.24 eV, or 17% of the largest."}, "log10_rates": {"about": "The common logarithm of (kT/h) exp(−E/kT), per second, with that activation energy as E. The prefactor is assumed, and entropies and correlation are left out, so it may be off by a few powers of ten.", "at_100_C": {"easiest direction": {"r²SCAN": -9.0, "PBEsol": -9.4, "RPBE": -5.6, "spread": 3.8}, "perfect crystal": {"r²SCAN": -12.6, "PBEsol": -13.7, "RPBE": -10.9, "spread": 2.8}}, "at_400_C": {"easiest direction": {"r²SCAN": 1.0, "PBEsol": 0.8, "RPBE": 2.9, "spread": 2.1}, "perfect crystal": {"r²SCAN": -1.0, "PBEsol": -1.6, "RPBE": -0.0, "spread": 1.6}}}}, "structures": {"of": "Ta as an interstitial, or on a site beside an interstitial Cu atom, at the boundary, relaxed in r²SCAN", "cell_A": [[10.727, 0.0, 0.0], [0.0, 9.1162, 0.0], [0.0, 0.0, 24.288]], "boundary_at_z_A": 12.14, "symbols": "Cu Cu Cu Cu Cu Cu Cu Cu Cu Cu Cu Cu Cu Cu Cu Cu Cu Cu Cu Cu Cu Cu Cu Cu Cu Cu Cu Cu Cu Cu Cu Cu Cu Cu Cu Cu Cu Cu Cu Cu Cu Cu Cu Cu Cu Cu Cu Cu Cu Cu Cu Cu Cu Cu Cu Cu Cu Cu Cu Cu Cu Cu Cu Cu Cu Cu Cu Cu Cu Cu Cu Cu Cu Cu Cu Cu Cu Cu Cu Cu Cu Cu Cu Cu Cu Cu Cu Cu Cu Cu Cu Cu Cu Cu Cu Cu Cu Cu Cu Cu Cu Cu Cu Cu Cu Cu Cu Cu Cu Cu Cu Cu Cu Cu Cu Cu Cu Cu Cu Cu Cu Cu Cu Cu Cu Cu Cu Cu Cu Cu Cu Cu Cu Cu Cu Cu Cu Cu Cu Cu Cu Cu Cu Cu Cu Cu Cu Cu Cu Cu Cu Cu Cu Cu Cu Cu Cu Cu Cu Cu Cu Cu Cu Cu Cu Cu Cu Cu Cu Cu Cu Cu Cu Cu Cu Cu Cu Cu Cu Cu Cu Cu Cu Cu Cu Cu Cu Cu Cu Cu Cu Cu Cu Cu Cu Cu Cu Cu Cu Cu Cu Cu Cu Cu Ta", "lowest_form_A": [[2.68, 0.61, 0.0], [0.89, 7.96, 0.0], [2.68, 6.13, 0.0], [0.89, 4.29, 0.0], [2.68, 2.72, 1.16], [0.89, 0.92, 1.52], [2.68, 8.12, 1.77], [0.89, 6.4, 1.9], [0.89, 6.4, 22.39], [2.68, 8.12, 22.52], [0.89, 0.92, 22.77], [2.68, 2.72, 23.13], [6.26, 0.61, 0.0], [4.47, 7.96, 0.0], [6.26, 6.13, 0.0], [4.47, 4.29, 0.0], [6.26, 2.72, 1.16], [4.47, 0.92, 1.52], [6.26, 8.12, 1.77], [4.47, 6.4, 1.9], [4.47, 6.4, 22.39], [6.26, 8.12, 22.52], [4.47, 0.92, 22.77], [6.26, 2.72, 23.13], [9.83, 0.61, 0.0], [8.04, 7.96, 0.0], [9.83, 6.13, 0.0], [8.04, 4.29, 0.0], [9.83, 2.72, 1.16], [8.04, 0.92, 1.52], [9.83, 8.12, 1.77], [8.04, 6.4, 1.9], [8.04, 6.4, 22.39], [9.83, 8.12, 22.52], [8.04, 0.92, 22.77], [9.83, 2.72, 23.13], [2.68, 4.81, 2.24], [0.9, 3.08, 2.74], [2.69, 1.21, 3.14], [0.9, 8.51, 3.48], [2.69, 6.78, 3.8], [0.9, 5.12, 4.1], [2.69, 3.38, 4.43], [0.9, 1.59, 4.8], [2.69, 8.92, 5.19], [0.91, 7.16, 5.56], [2.71, 5.41, 5.91], [0.9, 3.68, 6.2], [2.69, 1.96, 6.54], [0.91, 0.2, 6.89], [2.69, 7.51, 7.29], [0.93, 5.72, 7.62], [2.68, 3.99, 8.03], [0.9, 2.32, 8.31], [2.68, 0.58, 8.63], [0.9, 7.9, 8.94], [2.61, 6.01, 9.4], [0.87, 4.29, 9.92], [2.66, 2.68, 10.24], [0.9, 0.95, 10.34], [2.66, 8.19, 10.63], [0.77, 6.42, 10.97], [0.85, 8.5, 12.15], [2.66, 1.07, 12.15], [4.35, 6.42, 10.94], [0.78, 6.42, 13.32], [2.66, 8.18, 13.66], [0.9, 0.94, 13.96], [2.66, 2.68, 14.06], [0.88, 4.28, 14.37], [2.62, 6.0, 14.89], [0.9, 7.89, 15.36], [2.68, 0.57, 15.66], [0.9, 2.31, 15.98], [2.68, 3.98, 16.26], [0.93, 5.71, 16.66], [2.69, 7.5, 17.0], [0.91, 0.19, 17.4], [2.69, 1.95, 17.76], [0.9, 3.68, 18.09], [2.71, 5.41, 18.38], [0.9, 7.15, 18.72], [2.69, 8.91, 19.1], [0.9, 1.58, 19.49], [2.69, 3.38, 19.86], [0.9, 5.12, 20.18], [2.69, 6.78, 20.49], [0.9, 8.51, 20.81], [2.69, 1.21, 21.15], [0.9, 3.08, 21.55], [2.68, 4.81, 22.05], [6.26, 4.81, 2.23], [4.47, 3.08, 2.73], [6.26, 1.21, 3.15], [4.47, 8.51, 3.48], [6.26, 6.78, 3.8], [4.47, 5.12, 4.1], [6.25, 3.39, 4.43], [4.47, 1.6, 4.81], [6.25, 8.91, 5.21], [4.48, 7.15, 5.59], [6.25, 5.42, 5.92], [4.47, 3.7, 6.22], [6.26, 1.98, 6.52], [4.47, 0.2, 6.91], [6.25, 7.51, 7.33], [4.48, 5.73, 7.75], [6.26, 4.01, 8.05], [4.46, 2.33, 8.32], [6.26, 0.64, 8.58], [4.45, 7.91, 8.96], [6.32, 6.04, 9.51], [4.45, 4.28, 9.94], [6.26, 2.69, 10.22], [4.46, 0.98, 10.35], [6.28, 8.35, 10.48], [6.35, 6.66, 12.12], [4.53, 8.5, 12.14], [6.29, 1.16, 12.15], [4.38, 2.81, 12.15], [6.2, 4.36, 12.23], [4.36, 6.41, 13.34], [6.28, 8.32, 13.8], [4.45, 0.96, 13.95], [6.26, 2.65, 14.11], [4.46, 4.27, 14.35], [6.3, 6.02, 14.78], [4.45, 7.9, 15.32], [6.26, 0.62, 15.72], [4.46, 2.32, 15.98], [6.26, 4.0, 16.25], [4.48, 5.72, 16.55], [6.25, 7.5, 16.96], [4.47, 0.19, 17.39], [6.26, 1.97, 17.77], [4.47, 3.69, 18.07], [6.25, 5.41, 18.37], [4.48, 7.14, 18.7], [6.25, 8.91, 19.08], [4.47, 1.59, 19.48], [6.25, 3.38, 19.86], [4.47, 5.11, 20.19], [6.26, 6.78, 20.49], [4.47, 8.51, 20.81], [6.26, 1.21, 21.14], [4.47, 3.08, 21.56], [6.26, 4.81, 22.06], [9.83, 4.81, 2.24], [8.04, 3.08, 2.74], [9.83, 1.22, 3.14], [8.04, 8.51, 3.48], [9.83, 6.78, 3.8], [8.04, 5.12, 4.1], [9.84, 3.39, 4.43], [8.04, 1.59, 4.8], [9.83, 8.92, 5.18], [8.03, 7.15, 5.58], [9.83, 5.42, 5.91], [8.04, 3.69, 6.2], [9.84, 1.95, 6.51], [8.04, 0.2, 6.89], [9.84, 7.54, 7.25], [8.02, 5.72, 7.68], [9.84, 3.97, 7.99], [8.05, 2.33, 8.3], [9.84, 0.61, 8.59], [8.07, 7.88, 8.94], [9.89, 6.05, 9.23], [8.08, 4.27, 9.88], [9.86, 2.67, 10.21], [8.06, 0.99, 10.34], [9.84, 8.27, 10.55], [8.37, 6.34, 10.97], [8.04, 8.47, 12.14], [9.82, 1.1, 12.15], [8.14, 2.92, 12.14], [9.97, 4.69, 12.16], [8.34, 6.35, 13.34], [9.84, 8.25, 13.74], [8.07, 0.98, 13.95], [9.86, 2.66, 14.08], [8.08, 4.26, 14.41], [9.89, 6.04, 15.05], [8.07, 7.87, 15.35], [9.84, 0.6, 15.7], [8.05, 2.32, 15.99], [9.84, 3.96, 16.3], [8.03, 5.71, 16.61], [9.84, 7.53, 17.03], [8.05, 0.19, 17.4], [9.84, 1.94, 17.78], [8.04, 3.69, 18.1], [9.83, 5.41, 18.38], [8.03, 7.15, 18.71], [9.83, 8.91, 19.11], [8.04, 1.59, 19.49], [9.84, 3.38, 19.86], [8.04, 5.11, 20.19], [9.83, 6.78, 20.49], [8.04, 8.51, 20.81], [9.83, 1.21, 21.15], [8.04, 3.08, 21.55], [9.83, 4.81, 22.05], [0.88, 2.83, 12.15], [2.6, 4.82, 12.14]], "top_of_the_easiest_route_A": [[2.68, 0.61, 0.0], [0.89, 7.96, 0.0], [2.68, 6.13, 0.0], [0.89, 4.29, 0.0], [2.68, 2.72, 1.16], [0.89, 0.92, 1.52], [2.68, 8.12, 1.77], [0.89, 6.4, 1.9], [0.89, 6.4, 22.39], [2.68, 8.12, 22.52], [0.89, 0.92, 22.77], [2.68, 2.72, 23.13], [6.26, 0.61, 0.0], [4.47, 7.96, 0.0], [6.26, 6.13, 0.0], [4.47, 4.29, 0.0], [6.26, 2.72, 1.16], [4.47, 0.92, 1.52], [6.26, 8.12, 1.77], [4.47, 6.4, 1.9], [4.47, 6.4, 22.39], [6.26, 8.12, 22.52], [4.47, 0.92, 22.77], [6.26, 2.72, 23.13], [9.83, 0.61, 0.0], [8.04, 7.96, 0.0], [9.83, 6.13, 0.0], [8.04, 4.29, 0.0], [9.83, 2.72, 1.16], [8.04, 0.92, 1.52], [9.83, 8.12, 1.77], [8.04, 6.4, 1.9], [8.04, 6.4, 22.39], [9.83, 8.12, 22.52], [8.04, 0.92, 22.77], [9.83, 2.72, 23.13], [2.68, 4.81, 2.23], [0.9, 3.08, 2.73], [2.68, 1.2, 3.14], [0.89, 8.51, 3.47], [2.68, 6.78, 3.79], [0.89, 5.11, 4.08], [2.68, 3.37, 4.42], [0.9, 1.58, 4.81], [2.68, 8.89, 5.19], [0.9, 7.14, 5.57], [2.66, 5.4, 5.88], [0.89, 3.69, 6.2], [2.68, 1.93, 6.52], [0.9, 0.16, 6.9], [2.68, 7.48, 7.3], [0.88, 5.73, 7.7], [2.69, 3.99, 7.98], [0.9, 2.27, 8.26], [2.7, 0.52, 8.6], [0.91, 7.86, 8.98], [2.78, 6.0, 9.44], [0.87, 4.24, 9.72], [2.7, 2.62, 10.07], [0.93, 0.94, 10.35], [2.7, 8.17, 10.62], [0.91, 6.27, 10.93], [0.86, 8.42, 12.15], [2.64, 1.15, 12.15], [2.93, 6.08, 12.17], [0.92, 6.3, 13.4], [2.7, 8.19, 13.68], [0.92, 0.98, 13.93], [2.72, 2.62, 14.24], [0.91, 4.28, 14.59], [2.8, 6.03, 14.86], [0.91, 7.9, 15.32], [2.7, 0.54, 15.69], [0.9, 2.29, 16.02], [2.7, 4.0, 16.32], [0.89, 5.76, 16.6], [2.68, 7.5, 17.0], [0.9, 0.18, 17.39], [2.68, 1.94, 17.77], [0.9, 3.7, 18.09], [2.67, 5.41, 18.41], [0.9, 7.16, 18.72], [2.68, 8.9, 19.1], [0.9, 1.59, 19.49], [2.68, 3.38, 19.86], [0.9, 5.11, 20.2], [2.68, 6.78, 20.5], [0.9, 8.51, 20.82], [2.68, 1.21, 21.15], [0.9, 3.08, 21.56], [2.68, 4.81, 22.06], [6.26, 4.81, 2.23], [4.47, 3.08, 2.73], [6.26, 1.21, 3.14], [4.47, 8.51, 3.47], [6.26, 6.78, 3.79], [4.47, 5.11, 4.09], [6.26, 3.38, 4.42], [4.46, 1.58, 4.79], [6.26, 8.91, 5.16], [4.46, 7.14, 5.55], [6.26, 5.41, 5.9], [4.47, 3.67, 6.17], [6.26, 1.93, 6.49], [4.47, 0.17, 6.88], [6.26, 7.55, 7.22], [4.44, 5.7, 7.61], [6.26, 3.94, 7.97], [4.47, 2.29, 8.28], [6.26, 0.6, 8.59], [4.49, 7.87, 8.95], [6.27, 6.03, 9.12], [4.49, 4.27, 9.87], [6.23, 2.65, 10.21], [4.45, 0.94, 10.36], [6.27, 8.32, 10.56], [4.89, 6.36, 10.94], [4.49, 8.44, 12.15], [6.23, 1.14, 12.14], [4.35, 2.96, 12.15], [6.25, 4.56, 12.12], [4.93, 6.37, 13.34], [6.28, 8.36, 13.74], [4.46, 0.96, 13.94], [6.24, 2.67, 14.07], [4.5, 4.29, 14.42], [6.28, 6.05, 15.19], [4.5, 7.89, 15.34], [6.27, 0.63, 15.7], [4.48, 2.3, 16.02], [6.26, 3.95, 16.32], [4.45, 5.72, 16.69], [6.27, 7.57, 17.07], [4.47, 0.19, 17.41], [6.27, 1.94, 17.8], [4.47, 3.68, 18.12], [6.27, 5.42, 18.39], [4.46, 7.16, 18.74], [6.26, 8.92, 19.13], [4.47, 1.58, 19.5], [6.26, 3.38, 19.87], [4.47, 5.12, 20.2], [6.26, 6.78, 20.49], [4.47, 8.51, 20.82], [6.26, 1.22, 21.15], [4.47, 3.08, 21.56], [6.26, 4.81, 22.06], [9.83, 4.81, 2.22], [8.05, 3.08, 2.73], [9.84, 1.21, 3.14], [8.05, 8.51, 3.47], [9.84, 6.78, 3.79], [8.05, 5.11, 4.09], [9.84, 3.38, 4.42], [8.05, 1.58, 4.79], [9.84, 8.9, 5.19], [8.06, 7.15, 5.56], [9.85, 5.41, 5.88], [8.05, 3.67, 6.17], [9.84, 1.94, 6.5], [8.05, 0.18, 6.88], [9.84, 7.5, 7.31], [8.09, 5.71, 7.62], [9.82, 3.99, 7.98], [8.05, 2.3, 8.28], [9.84, 0.58, 8.58], [8.03, 7.88, 8.93], [9.73, 6.02, 9.47], [8.01, 4.25, 9.88], [9.84, 2.62, 10.11], [8.05, 0.98, 10.35], [9.82, 8.3, 10.53], [7.66, 6.36, 10.95], [8.07, 8.49, 12.15], [9.91, 1.21, 12.13], [8.01, 2.85, 12.14], [9.65, 6.56, 12.18], [7.62, 6.37, 13.33], [9.83, 8.33, 13.77], [8.07, 1.02, 13.93], [9.87, 2.73, 14.06], [8.0, 4.28, 14.4], [9.73, 6.05, 14.83], [8.03, 7.91, 15.36], [9.84, 0.63, 15.7], [8.06, 2.33, 15.99], [9.82, 4.0, 16.29], [8.1, 5.72, 16.68], [9.84, 7.52, 16.98], [8.06, 0.21, 17.41], [9.84, 1.96, 17.78], [8.05, 3.68, 18.11], [9.86, 5.42, 18.4], [8.07, 7.16, 18.73], [9.84, 8.91, 19.1], [8.06, 1.59, 19.5], [9.84, 3.38, 19.87], [8.05, 5.12, 20.2], [9.84, 6.78, 20.5], [8.05, 8.51, 20.82], [9.84, 1.21, 21.15], [8.05, 3.09, 21.56], [9.83, 4.81, 22.07], [-0.75, 4.25, 11.96], [1.75, 3.8, 12.16]]}, "notes_on_the_results": {"doubts": ["For Ta as an interstitial, or on a site beside an interstitial Cu atom, at the boundary: its highest hop along [001] moves 4 atoms at once, by 8.8 Å in all, in a cell only 9.1 Å wide, so its barrier may depend on that width."]}, "run_times": ["search for forms and paths on the learned potential PET-MAD, 23 runs (107 to 205 atoms): 2 to 4,444 s each on 8 vCPUs (AMD EPYC, AMD EPYC 9755).", "search for forms and paths on the learned potential PET-MAD, 3 runs (203 to 205 atoms): 47 to 18,638 s each on 16 vCPUs (AMD EPYC 9755, Intel Xeon 6975P-C).", "force constants on the learned potential PET-MAD, from which DFT's optimiser starts, 41 runs (203 to 205 atoms): 73 to 314 s each on 8 vCPUs (AMD EPYC 9755).", "r²SCAN relaxations of forms, paths and saddles in the DFT code, 44 runs (203 to 205 atoms): 17 to 504 s each on one H100.", "r²SCAN single point, with a search for lower electronic states, in the DFT code, 23 runs (203 to 205 atoms): 43 to 59 s each on one H100.", "PBEsol stresses of the perfect crystal, for its lattice, in the DFT code (1 atoms): 4 s on 16 vCPUs (AMD EPYC).", "PBEsol single point, with a search for lower electronic states, in the DFT code, 9 runs (203 to 205 atoms): 31 to 51 s each on one H100.", "RPBE stresses of the perfect crystal, for its lattice, in the DFT code (1 atoms): 5 s on 16 vCPUs (AMD EPYC).", "RPBE single point, with a search for lower electronic states, in the DFT code, 9 runs (203 to 205 atoms): 34 to 43 s each on one H100.", "r²SCAN single point, with a search for lower electronic states, in the DFT code, 7 runs (107 to 204 atoms): 23 to 47 s each on one H200.", "PBEsol single point, with a search for lower electronic states, in the DFT code, 5 runs (107 to 204 atoms): 18 to 31 s each on one H200.", "RPBE single point, with a search for lower electronic states, in the DFT code, 5 runs (107 to 204 atoms): 18 to 33 s each on one H200.", "r²SCAN relaxations of forms, paths and saddles in the DFT code, 8 runs (107 to 108 atoms): 240 to 584 s each on 8 vCPUs (AMD EPYC, Intel Xeon).", "r²SCAN single point, with a search for lower electronic states, in the DFT code (108 atoms): 371 s on 16 vCPUs (AMD EPYC).", "PBEsol single point, with a search for lower electronic states, in the DFT code (108 atoms): 311 s on 8 vCPUs (AMD EPYC).", "RPBE single point, with a search for lower electronic states, in the DFT code (108 atoms): 339 s on 8 vCPUs (AMD EPYC)."]}